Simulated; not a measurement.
{"formula": "Sr8In2Sn", "space_group": "C2/m", "property": "Mössbauer parameters", "of": {"nucleus": "119Sn"}, "method": {"name": "r²SCAN", "program": "dft", "known_error": "In our tests its isomer shifts missed 27 measured ones by 0.12 mm/s on average, and its splittings were typically a quarter off, and too large for tin(II)."}, "notes": ["The parameters are for atoms at rest. Velocities are for the γ ray of 23.87 keV. The splitting has the sign of eQVzz, for the excited level's tabulated quadrupole moment Q of −132 mb (Stone, IAEA, INDC(NDS)-0833, 2021).", "The hyperfine field rests on the calculated magnetic order, leaves out its orbital and dipolar parts, and isn't given as a value. At Sb in Pd₂MnSb it was 15% too large (Phys. Rev. C 13, OSTI 7362589).", "The isomer shift is against CaSnO₃ or SnO₂, from the density at the nucleus by a straight line that is fitted to the measured shifts of 27 sites. How well it ranks similar crystals hasn't been tested.", "Spin–orbit coupling is left out, which can move the gradients at and beside In and Sn. In our tests it moved some heavy elements' by next to nothing, and Bi's in Bi₂Se₃ by over half.", "The gradients are those of the magnetic state, whose order, uneven filling of the orbitals or slight distortion can give a site a gradient or an asymmetry that the structure's symmetry forbids."], "caution": "The crystal's structure or ground state is in some doubt; see the notes after the results.", "values": {"sites": {"Sn": {"isomer_shift_mm_per_s": 1.97, "quadrupole_splitting_mm_per_s": -0.59, "Vzz_1e21_V_per_m2": 6.52, "asymmetry": 0.79, "Vzz_axis": "at 47° to its shortest bond (to Sr)", "contact_hyperfine_field_T": null}}}, "structure": {"cell": {"a": 20.481, "b": 5.784, "c": 8.1, "beta": 109.66}, "sites": [["Sr", "4i", 0.0967, 0, 0.4424], ["Sr", "4i", 0.1657, 0, 0.9581], ["Sr", "4i", 0.2948, 0, 0.6936], ["Sr", "4i", 0.4727, 0, 0.2122], ["In", "4i", 0.3201, 0, 0.3027], ["Sn", "2a", 0, 0, 0]], "relaxed_in": "r²SCAN", "starting_structure": "a calculated one from the Alexandria database"}, "ground_state": {"method": "r²SCAN", "program": "dft", "energy_above_hull_meV_per_atom": 28, "magnetic_order": "ferromagnetic"}, "notes_on_the_results": {"notes": ["At Sn the calculation gives a contact hyperfine field of +17.5 T, counted as positive along the crystal's net spin moment.", "By Löwdin's projections, Sn's valence shell holds 1.36 s and 3.29 p electrons, of which the p orbital along the axis of Vzz holds 1.05 electrons, and the two across it 1.12 each on average. These counts move charge from anions to cations, so they compare only between sites with like neighbours, and to about 0.03 electron. In our tests an imbalance of under 0.2 electron followed the gradient poorly. In a few test crystals an s electron was worth about +3.6 mm/s of shift, and a p electron −0.4.", "The remaining notes are on the crystal's structure and ground state.", "DFT often gives a metal weak moments that the real one lacks, so this one's may not be real."]}, "run_times": {"this_property": ["r²SCAN single point with electric field gradients, 2 runs (11 atoms, spin-polarised): 68 s (200 k-points) and 2.1 min (450 k-points) on 16 vCPUs (AMD EPYC).", "r²SCAN single point (11 atoms, 200 k-points, spin-polarised): 78 s on 16 vCPUs (AMD EPYC).", "Together these used 73 vCPU-minutes."]}}